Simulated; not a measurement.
{"formula": "Ag5Al7", "space_group": "Pmm2", "property": "orbital make-up of the electronic states", "method": {"name": "r²SCAN, with Löwdin's projections of the states", "program": "our DFT code", "known_error": "In our tests on 61 crystals, our DFT code and VASP agreed within 0.05 eV on a centre and 1 point on a share nine times in ten, but another choice of orbitals often changes a share by 10 to 60% of itself, and typically moves a centre by 0.1 eV, or by 0.3 for an early metal's d and 0.7 for a metal's p."}, "notes": ["Our DFT code projects the states on free atoms' orbitals, made orthogonal by Löwdin's method, and our own script averages over energy, so counts and shares are approximate.", "A shell's centre is the mean energy of the middle 80% of its filled states, over all its element's atoms, and its marks are the means around their 10% and 90% points. Its count includes its share of the bonds, so a formally empty shell has one too.", "Energies are from the Fermi level, and states are counted down to −12 eV, or −17 for Al 3p. A shell may have gaps between its marks, so its centre is a mean and needn't be a level. Weight in a distant band can pull a mark far out, and the centre too.", "Densities of states are of both spins, and are converged to about 5%, except beside narrow peaks and in dips. Those at the Fermi level are averaged over about 0.1 eV, so beside a steep edge they take in its tail."], "caution": "Some of these results are doubtful; see the notes after them.", "values": {"filled_shells": {"Ag 4d": {"electrons_per_atom": 9.8, "centre_eV": -5.68, "lower_mark_eV": -6.9, "upper_mark_eV": -4.2}, "Al 3p": {"electrons_per_atom": 2.3, "centre_eV": -4.26, "lower_mark_eV": -8.4, "upper_mark_eV": -0.8}}, "states_at_the_fermi_level_per_eV_per_atom": 0.31, "mean_states_per_eV_per_atom_in_ranges_from_the_fermi_level": {"−1.5 to 0 eV": 0.32, "−0.3 to 0 eV": 0.33, "0 to 0.3 eV": 0.31, "0 to 1.5 eV": 0.3}, "shares_at_the_fermi_level_percent": {"Al 3p": 52, "Ag 4d": 8, "the rest": 40}, "states_at_the_fermi_level_per_eV_per_atom_of_its_element": {"Ag 4d": 0.06, "Al 3p": 0.27}}, "structure": {"cell": {"a": 2.872, "b": 8.52, "c": 8.035}, "sites": [["Ag", "1a", 0, 0, 0], ["Ag", "2g", 0, 0.3343, 0.467], ["Ag", "2h", 0.5, 0.1686, 0.7308], ["Al", "1a", 0, 0, 0.488], ["Al", "1d", 0.5, 0.5, 0.2164], ["Al", "1d", 0.5, 0.5, 0.7195], ["Al", "2g", 0, 0.333, 0.9707], ["Al", "2h", 0.5, 0.1668, 0.2342]], "relaxed_in": "r²SCAN", "starting_structure": "a calculated one from the Alexandria database"}, "ground_state": {"method": "r²SCAN", "program": "our DFT code", "energy_above_hull_meV_per_atom": 33, "magnetic_order": "none"}, "notes_on_the_results": {"notes": ["Within 1.5 eV of the Fermi level the density of states, per eV and atom and averaged over about 0.1 eV, is highest (0.34) at −0.55 eV. Within 1.5 eV of the Fermi level it is lowest (0.26) at +0.55 eV.", "The rest of the states lies in shells that aren't named, such as most elements' outer s, or in no orbital, as between the atoms. At the Fermi level it is so large that the named shells are a poor description. Most metals' empty p shells aren't projected on, so their neighbours' counts and shares take in part of that weight."]}, "run_times": {"this_property": ["Our DFT code, r²SCAN single point with density of states (12 atoms, 240 k-points, 1,472-point k-mesh for the density of states): 36 s on 16 vCPUs (AMD EPYC)."]}}